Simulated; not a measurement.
{"formula": "SrCa2S3", "space_group": "P-3m1", "property": "phonon spectrum", "method": {"name": "harmonic phonons by finite displacements in r²SCAN", "program": "The DFT code for the forces and phonopy 4.13 for the interpolation, with our own scripts for the force constants and sums", "known_error": "In our tests of r²SCAN on insulators without moments, the highest optical frequency at Γ, without any longitudinal shift, was typically 1.3% from the measured one (91 crystals) and the entropy at 298 K 1.2% (62), with nine in ten within about 6 and 4%, but one soft polar mode was 30% too low."}, "notes": ["The force constants are from frozen waves at 8 distinct wavevectors, on a superlattice that is at least 16 Å across.", "The LO–TO splitting is from Born charges and ε∞ found by perturbation theory with r²SCAN.", "The optical frequencies at Γ are without the shift of the longitudinal modes.", "The sums over the modes are given whether or not the crystal survives to each temperature, and leave out anharmonicity and thermal expansion.", "An instability between the calculated wavevectors could be missed, as could a weak one to a uniform strain.", "The Debye temperature is that of a Debye spectrum with the same mean frequency, and can lie far from the usual one, which rests on the sound waves.", "The dispersion's lines are in the reciprocal axes of the conventional cell, and run from Γ up to the wave that doubles the primitive cell. A point with * is interpolated, which is least sure for the lowest branches, and can make a real mode imaginary. At ζ = 0 the longitudinal modes have their shift for that direction.", "The remaining notes are on the crystal's structure and ground state.", "The gap in r²SCAN is typically 20 to 30% too narrow, by our tests."], "values": {"has_imaginary_modes": false, "highest_frequency_cm-1": 333, "optical_frequencies_at_gamma_cm-1": [105, 105, 128, 128, 166, 197, 197, 198, 208, 208, 214, 214, 217, 290, 312], "highest_longitudinal_frequency_at_gamma_cm-1": 333, "frequencies_at_zone_boundary_cm-1": {"A": [57, 57, 70, 70, 87, 106, 141, 141, 194, 194, 207, 207, 216, 216, 240, 263, 319, 331], "M": [98, 100, 130, 134, 145, 162, 171, 194, 197, 207, 207, 209, 221, 224, 235, 242, 259, 266], "L": [98, 108, 132, 141, 147, 152, 166, 189, 194, 195, 212, 220, 220, 232, 240, 244, 257, 263]}, "dispersion_cm-1": {"(ζ, 0, 0)": {"ζ = 0": [0, 0, 0, 105, 106, 128, 128, 166, 197, 198, 198, 208, 208, 214, 217, 290, 312, 330], "ζ = 1/8*": [42, 45, 69, 106, 111, 128, 132, 172, 195, 196, 206, 209, 215, 215, 217, 280, 297, 325], "ζ = 1/4": [75, 84, 111, 112, 126, 141, 142, 184, 196, 197, 210, 214, 218, 218, 227, 258, 268, 311], "ζ = 3/8*": [93, 101, 123, 125, 141, 148, 174, 191, 196, 205, 209, 214, 220, 223, 227, 242, 254, 289], "ζ = 1/2": [98, 100, 130, 134, 145, 162, 171, 194, 197, 207, 207, 209, 221, 224, 235, 242, 259, 266]}, "(ζ, ζ, 0)": {"ζ = 0": [0, 0, 0, 105, 106, 128, 128, 166, 197, 198, 198, 208, 208, 214, 217, 290, 312, 330], "ζ = 1/6*": [83, 96, 113, 123, 130, 147, 152, 184, 191, 203, 208, 214, 221, 225, 228, 254, 258, 302], "ζ = 1/4": [104, 115, 126, 144, 154, 165, 175, 187, 197, 205, 209, 215, 225, 225, 231, 245, 246, 268], "ζ = 1/3*": [109, 128, 128, 158, 161, 161, 193, 193, 199, 205, 205, 212, 232, 232, 235, 240, 242, 242], "ζ = 1/2": [98, 100, 130, 134, 145, 162, 171, 194, 197, 207, 207, 209, 221, 224, 235, 242, 259, 266]}, "(0, 0, ζ)": {"ζ = 0": [0, 0, 0, 105, 105, 128, 128, 170, 197, 197, 198, 208, 208, 214, 214, 285, 312, 333], "ζ = 1/8*": [16, 16, 24, 101, 101, 131, 131, 159, 196, 196, 206, 208, 208, 215, 215, 283, 313, 333], "ζ = 1/4*": [32, 32, 48, 91, 91, 136, 136, 141, 196, 196, 208, 208, 215, 215, 221, 276, 316, 332], "ζ = 3/8*": [47, 47, 71, 79, 79, 121, 140, 140, 195, 195, 207, 207, 215, 215, 234, 268, 318, 332], "ζ = 1/2": [57, 57, 70, 70, 87, 106, 141, 141, 194, 194, 207, 207, 216, 216, 240, 263, 319, 331]}}, "density_of_states": {"bin_width_cm-1": 20, "percent_of_modes": [0, 0, 1, 2, 5, 8, 9, 9, 6, 11, 20, 14, 7, 4, 2, 2, 0]}, "mean_frequency_cm-1": 186, "mean_frequency_by_element_cm-1": {"Sr": 127, "Ca": 180, "S": 210}, "debye_temperature_of_the_mean_frequency_K": 357, "widest_gap_cm-1": 0, "zero_point_energy_meV_per_atom": 34.6, "vibrational_free_energy_meV_per_atom": {"50 K": 34, "100 K": 32, "200 K": 16, "298 K": -10, "600 K": -133, "1000 K": -355}, "vibrational_entropy_J_per_K_mol_atoms": {"50 K": 1.9, "100 K": 8.4, "200 K": 21.0, "298 K": 30.0, "600 K": 46.7, "1000 K": 59.3}, "isochoric_heat_capacity_J_per_K_mol_atoms": {"50 K": 4.9, "100 K": 14.3, "200 K": 21.3, "298 K": 23.2, "600 K": 24.5, "1000 K": 24.8}, "isochoric_specific_heat_at_298_K_J_per_g_K": 0.527, "mean_on_site_force_constant_N_per_m": {"Sr": 95, "Ca": 83, "S": 88}, "rms_displacement_along_one_axis_at_298_K_Å": {"Sr": 0.088, "Ca": 0.091, "S": 0.088}, "rms_displacement_along_one_axis_at_0_K_Å": {"Sr": 0.041, "Ca": 0.051, "S": 0.052}, "rms_displacement_by_axis_at_298_K_Å": {"Sr": {"c": 0.089, "perpendicular to c": 0.087}, "Ca": {"c": 0.09, "perpendicular to c": 0.092}, "S": {"c": 0.088, "perpendicular to c": 0.089}}}, "structure": {"cell": {"a": 4.109, "c": 10.075}, "sites": [["Sr", "1a", 0, 0, 0], ["Ca", "2d", "1/3", "2/3", 0.339], ["S", "1b", 0, 0, 0.5], ["S", "2d", "1/3", "2/3", 0.8215]], "relaxed_in": "r²SCAN", "starting_structure": "a calculated one from the Open Quantum Materials Database"}, "ground_state": {"method": "r²SCAN", "program": "dft", "energy_above_hull_meV_per_atom": 12, "magnetic_order": "none"}, "notes_on_the_results": {"notes": ["The zone's boundary is listed only where a wave doubles the cell. The softest mode there has 64% of its kinetic energy on Sr, 25% on S and 10% on Ca, and moves the atoms mostly perpendicular to c. Sr moves furthest.", "The spectrum has no gap wider than 6 cm⁻¹."]}, "run_times": {"this_property": ["r²SCAN single point, 9 runs (6 atoms, 192 k-points): 8 to 18 s each on 4 vCPUs (AMD EPYC), summing to 2.4 min.", "r²SCAN single point, 41 runs: from 9 s (12 atoms, 96 k-points) to 27 s (24 atoms, 48 k-points) on 16 vCPUs (AMD EPYC), summing to 11 min.", "r²SCAN DFPT permittivity and Born charges with their ground state (6 atoms, 72 k-points, further k-points of its own for the field's response): 18 s on 4 vCPUs (AMD EPYC).", "phonopy, phonon spectrum and thermal properties from given force constants (6 atoms): 3 s on 4 vCPUs (AMD EPYC).", "phonopy, phonon density of states from given force constants (6 atoms): 2 s on 4 vCPUs (AMD EPYC).", "phonopy, phonon dispersion from given force constants (6 atoms): 2 s on 4 vCPUs (AMD EPYC).", "Together these used 3.1 vCPU-hours."]}}